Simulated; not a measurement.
{"material": "Fm-3m HfN(100) on P-6m2 TaN(10-10)", "family": "joints between two conductors", "design": {"substrate": "TaN P-6m2", "film": "HfN", "fit": 1}, "method": "One abrupt interface between two stoichiometric slabs in vacuum, at 0 K, with the film strained to the substrate. Indices are on the axes of each space group's standard setting. Each crystal was relaxed beforehand in r²SCAN+rVV10 in VASP. The learned potential PET-MAD ranked its faces and endings, and with D3 chose the arrangement, and but for magnetic metals and some other magnets set the film's thinning and inner displacements and each slab's far face, which DFT holds as they are. r²SCAN+rVV10 in our DFT code (PAW, 480 eV, dipole correction) relaxed up to 6 Å on each side of the interface, and the same atoms of each slab alone, for up to three pairs of endings. The values are those of the pair with the highest work of separation less the cost of its two cuts, which is the potential's less what the bare slabs gain in DFT.", "check_against_measurements": {"summary": "The works were compared with published values for 30 pairs. The 6 pairs of solid elements, whose values rest on estimated surface energies, were 0.27 J/m² off (root mean square), but the 24 of a metal on a carbide, nitride or boride, mostly measured as liquid drops and then raised by 28% (the median by which the solid metals' calculated surface energies exceed their liquids' measured surface tensions), were 1.3 J/m² too high on average, and their differences hardly beat predicting none (1.15 against 1.26 J/m²). The work functions of 41 faces, nearly all of elements, were 0.31 eV off, and 0.11 eV too low on average. Works between other compounds, and the distance, are unchecked. About a fifth of the library was added after this comparison: most of its magnets, ordered alloys and semimetals, every crystal of over 24 atoms, and those with Pr, Nd or a noble gas.", "properties": {"work of separation": {"bar": "missed, with an error in a change of 1.18 J/m², against a bar of 0.45 and 1.44 for predicting no change", "least_change_taken_as_resolved": "1.45 J/m²"}, "contact potential": {"bar": "missed, with an error in a change of 0.41 eV, against a bar of 0.30 and 0.82 for predicting no change", "least_change_taken_as_resolved": "0.45 eV"}}}, "warnings": ["Nothing tests how far the two crystals would react in time, or whether this interface could be grown. Other faces, endings or oxygen contents can give very different values."], "substrate": {"formula": "TaN", "space_group": "P-6m2", "lattice_lengths_A": [2.931, 2.931, 2.881], "face": "(10-10)", "cells_in_the_ending": 1, "outer_planes_before_relaxing": "N, Ta at 0.8 Å, N at 2.5 Å", "on_the_relaxed_bare_face": "each element's outermost atom lies at a depth of 0.0 Å for N and 0.6 Å for Ta", "bare_work_function_eV": 5.44}, "film": {"formula": "HfN", "space_group": "Fm-3m", "lattice_lengths_A": [4.514, 4.514, 4.514], "face": "(100)", "cells_in_the_ending": 1, "outer_planes_before_relaxing": "HfN, HfN at 2.3 Å", "on_the_relaxed_bare_face": "each element's outermost atom lies at a depth of 0.0 Å for N and 0.2 Å for Hf", "note": "The lattice lengths are the unstrained crystal's, and the bare levels the strained film's.", "bare_work_function_eV": 2.2}, "fit": "4 cells of HfN(100) on 5 of TaN(10-10), with [01-1] along [1-21-6], in 42.2 Å² and 98 atoms; the film is strained by +2.6% and +0.9% in the plane and −0.3% along its normal", "values": {"work_of_separation_J_per_m2": 2.38, "shortest_distance_across_A": 2.22, "contact_potential_eV": -3.23}, "standard_errors": {}, "definitions": {"work_of_separation_J_per_m2": "The energy to part the interface into two relaxed slabs, with the film still strained.", "shortest_distance_across_A": "The shortest distance between an atom of the substrate and one of the film.", "contact_potential_eV": "The film's work function less the substrate's, on the bare faces that join."}, "search": ["the learned potential PET-MAD, with D3's dispersion, relaxed 32 placings, and has a work of separation of 2.35 J/m² for this one", "TaN ends, before relaxing and in one cell of its face, in N, Ta at 0.8 Å, N at 2.5 Å", "HfN ends, before relaxing and in one cell of its face, in HfN, HfN at 2.3 Å"], "other_endings": [], "bonding": "shortest distance across 2.22 Å (Hf–N, the film's atom first); contacts within 1.17 times their covalent radii and 0.7 Å of both atoms' shortest: Hf–N 14.2 per nm² at 2.22–2.63 Å, Hf–Ta 4.7 per nm² at 3.06 Å", "structure": {"cell_A": [[-5.762, 2.93, 0.0], [-2.881, -5.861, 0.0], [0.0, 0.0, 38.4]], "symbols": "Ta N Ta N Ta N Ta N Ta N Ta N Ta N Ta N Ta N Ta N Ta N Ta N Ta N Ta N Ta N Ta N Ta N Ta N Ta N Ta N Ta N Ta N Ta N Ta N Ta N Hf N Hf N Hf N Hf N Hf N Hf N Hf N Hf N Hf N Hf N Hf N Hf N Hf N Hf N Hf N Hf N Hf N Hf N Hf N Hf N Hf N Hf N Hf N Hf N", "substrate_atoms": 50, "positions_from_the_learned_potential_A": [[-5.76, 0.0, 6.94], [-4.32, -1.46, 7.77], [-5.76, -1.46, 9.46], [-4.32, -2.93, 10.31], [-5.76, -0.0, 11.99], [-4.32, -1.47, 12.84], [-5.76, -1.47, 14.54], [-4.33, -2.94, 15.37], [-5.75, -2.92, 17.09], [-4.32, -1.47, 17.95], [-2.88, -5.86, 6.94], [-4.32, 1.47, 7.77], [-5.76, 1.47, 9.46], [-4.32, -0.0, 10.31], [-5.76, 2.93, 11.99], [-4.32, 1.47, 12.84], [-5.76, 1.47, 14.54], [-4.31, 0.0, 15.37], [-5.76, 0.04, 17.07], [-4.33, 1.54, 17.87], [-2.88, 0.0, 6.94], [-1.44, -1.46, 7.77], [-2.88, -1.46, 9.46], [-1.44, -2.93, 10.31], [-2.88, -0.0, 11.99], [-1.44, -1.47, 12.84], [-2.88, -1.46, 14.54], [-7.2, -0.0, 15.34], [-2.88, -2.97, 17.06], [-1.55, -1.49, 17.79], [-5.76, -2.93, 6.94], [-4.32, -4.39, 7.77], [-5.76, -4.4, 9.46], [-1.44, -0.0, 10.31], [-5.76, -2.93, 11.99], [-4.32, -4.4, 12.84], [-5.76, -4.4, 14.54], [-1.45, -0.01, 15.36], [-2.89, -0.01, 17.09], [-4.31, -4.47, 17.87], [-2.88, -2.93, 6.94], [-7.2, -1.46, 7.77], [-2.88, -4.4, 9.46], [-7.2, -2.93, 10.31], [-2.88, -2.93, 11.99], [-7.2, -1.47, 12.84], [-2.88, -4.4, 14.54], [-7.2, -2.93, 15.36], [-8.64, -2.93, 17.08], [-7.09, -1.43, 17.8], [-6.48, 1.45, 31.28], [-5.76, -0.75, 31.46], [-5.76, -0.75, 29.13], [-6.48, 1.45, 29.16], [-6.48, 1.45, 26.89], [-5.76, -0.75, 26.89], [-5.76, -0.76, 24.65], [-6.48, 1.45, 24.67], [-6.48, 1.43, 22.41], [-5.76, -0.76, 22.29], [-5.85, -0.99, 19.85], [-6.47, 1.46, 20.29], [-3.6, -0.02, 31.28], [-2.88, -2.21, 31.46], [-2.88, -2.21, 29.13], [-3.6, -0.02, 29.16], [-3.6, -0.01, 26.89], [-2.88, -2.21, 26.89], [-2.88, -2.21, 24.65], [-3.6, -0.02, 24.65], [-3.6, -0.03, 22.4], [-2.88, -2.21, 22.29], [-2.8, -1.96, 19.85], [-3.55, 0.03, 20.24], [-7.92, -1.48, 31.28], [-4.32, 2.18, 31.46], [-4.32, 2.18, 29.13], [-7.92, -1.48, 29.16], [-7.92, -1.48, 26.89], [-4.32, 2.18, 26.89], [-4.32, 2.17, 24.66], [-7.92, -1.49, 24.67], [-2.16, -4.4, 22.41], [-4.32, 2.16, 22.34], [-4.41, 2.02, 19.99], [-7.94, -1.51, 20.3], [-5.04, -2.95, 31.28], [-1.44, 0.72, 31.46], [-1.44, 0.72, 29.13], [-5.04, -2.95, 29.16], [-5.04, -2.95, 26.89], [-1.44, 0.72, 26.89], [-1.44, 0.72, 24.66], [-5.04, -2.95, 24.65], [-5.04, -2.93, 22.4], [-1.44, 0.73, 22.34], [-4.24, -4.98, 19.99], [-5.09, -2.99, 20.24]], "relaxed_positions_A": [[-5.76, 0.0, 6.94], [-4.32, -1.46, 7.77], [-5.76, -1.46, 9.46], [-4.32, -2.93, 10.31], [-5.76, 0.0, 11.99], [-4.32, -1.47, 12.84], [-5.76, -1.47, 14.53], [-4.33, -2.94, 15.39], [-5.75, -2.91, 17.09], [-4.32, -1.47, 17.89], [-2.88, -5.86, 6.94], [-4.32, 1.47, 7.77], [-5.76, 1.47, 9.46], [-4.32, -0.0, 10.31], [-5.76, 2.93, 11.99], [-4.32, 1.47, 12.84], [-5.76, 1.47, 14.53], [-4.32, 0.01, 15.39], [-5.77, 0.03, 17.06], [-4.33, 1.53, 17.86], [-2.88, 0.0, 6.94], [-1.44, -1.46, 7.77], [-2.88, -1.46, 9.46], [-1.44, -2.93, 10.31], [-2.88, 0.0, 11.99], [-1.44, -1.47, 12.84], [-2.88, -1.47, 14.53], [-7.2, -0.0, 15.36], [-2.88, -2.97, 17.06], [-1.54, -1.48, 17.77], [-5.76, -2.93, 6.94], [-4.32, -4.39, 7.77], [-5.76, -4.4, 9.46], [-1.44, -0.0, 10.31], [-5.76, -2.93, 11.99], [-4.32, -4.4, 12.84], [-5.76, -4.4, 14.54], [-1.45, -0.0, 15.38], [-2.89, -0.02, 17.09], [-4.31, -4.47, 17.86], [-2.88, -2.93, 6.94], [-7.2, -1.46, 7.77], [-2.88, -4.4, 9.46], [-7.2, -2.93, 10.31], [-2.88, -2.93, 11.99], [-7.2, -1.47, 12.84], [-2.88, -4.4, 14.53], [-7.19, -2.93, 15.38], [-8.64, -2.93, 17.07], [-7.1, -1.45, 17.77], [-6.48, 1.45, 31.26], [-5.76, -0.74, 31.44], [-5.76, -0.74, 29.11], [-6.48, 1.45, 29.14], [-6.48, 1.45, 26.87], [-5.76, -0.74, 26.87], [-5.76, -0.75, 24.61], [-6.48, 1.46, 24.67], [-6.47, 1.43, 22.41], [-5.76, -0.75, 22.26], [-5.85, -0.96, 19.96], [-6.47, 1.46, 20.29], [-3.6, -0.01, 31.26], [-2.88, -2.21, 31.44], [-2.88, -2.21, 29.11], [-3.6, -0.01, 29.14], [-3.6, -0.01, 26.87], [-2.88, -2.21, 26.87], [-2.89, -2.2, 24.61], [-3.6, -0.0, 24.66], [-3.59, -0.03, 22.41], [-2.88, -2.2, 22.26], [-2.79, -1.99, 19.96], [-3.54, 0.02, 20.22], [-7.92, -1.48, 31.26], [-4.32, 2.19, 31.44], [-4.32, 2.19, 29.11], [-7.92, -1.48, 29.14], [-7.92, -1.48, 26.87], [-4.32, 2.19, 26.87], [-4.32, 2.17, 24.62], [-7.92, -1.48, 24.67], [-2.17, -4.38, 22.41], [-4.32, 2.17, 22.33], [-4.4, 2.03, 20.02], [-7.93, -1.49, 20.29], [-5.04, -2.94, 31.26], [-1.44, 0.72, 31.44], [-1.44, 0.72, 29.11], [-5.04, -2.94, 29.14], [-5.04, -2.94, 26.87], [-1.44, 0.72, 26.87], [-1.44, 0.73, 24.62], [-5.05, -2.95, 24.66], [-5.05, -2.92, 22.41], [-1.44, 0.74, 22.33], [-4.24, -4.98, 20.02], [-5.11, -2.97, 20.22]], "largest_force_eV_per_A": 0.069}, "run_times": ["structure search with the learned potential PET-MAD and D3 (98 atoms): 157 s on 16 vCPUs (AMD EPYC).", "r²SCAN+rVV10 relaxation of a slab in our DFT code, 3 runs (48 to 98 atoms): 58 to 284 s each on 16 vCPUs (AMD EPYC).", "r²SCAN+rVV10 single point of a slab in our DFT code, 3 runs (48 to 98 atoms): 56 to 292 s each on 16 vCPUs (AMD EPYC, Intel Xeon)."]}